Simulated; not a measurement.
{"formula": "Pd5Sn2", "space_group": "Ibam", "property": "Mössbauer parameters", "of": {"nucleus": "119Sn"}, "method": {"name": "r²SCAN", "program": "dft", "known_error": "In our tests its isomer shifts missed 27 measured ones by 0.12 mm/s on average, and its splittings were typically a quarter off, and too large for tin(II)."}, "notes": ["The parameters are for atoms at rest. Velocities are for the γ ray of 23.87 keV. The splitting has the sign of eQVzz, for the excited level's tabulated quadrupole moment Q of −132 mb (Stone, IAEA, INDC(NDS)-0833, 2021).", "The isomer shift is against CaSnO₃ or SnO₂, from the density at the nucleus by a straight line that is fitted to the measured shifts of 27 sites. How well it ranks similar crystals hasn't been tested.", "Spin–orbit coupling is left out, which can move the gradients at and beside Sn. In our tests it moved some heavy elements' by next to nothing, and Bi's in Bi₂Se₃ by over half."], "structure": {"cell": {"a": 6.546, "b": 12.609, "c": 5.69}, "sites": [["Pd", "4a", 0, 0, 0.25], ["Pd", "8g", 0, 0.2303, 0.25], ["Pd", "8j", 0.1852, 0.4007, 0], ["Sn", "8j", 0.2215, 0.6191, 0]], "relaxed_in": "r²SCAN", "starting_structure": "a calculated one from the Alexandria database"}, "values": {"sites": {"Sn": {"isomer_shift_mm_per_s": 1.57, "quadrupole_splitting_mm_per_s": 0.58, "Vzz_1e21_V_per_m2": -6.96, "asymmetry": 0.27, "Vzz_axis": "at 29° to its shortest bond (to Pd)"}}}, "ground_state": {"method": "r²SCAN", "program": "dft", "energy_above_hull_meV_per_atom": 16, "magnetic_order": "none"}, "notes_on_the_results": {"notes": ["By Löwdin's projections, Sn's valence shell holds 1.37 s and 2.64 p electrons, of which the p orbital along the axis of Vzz holds 0.94 electrons, and the two across it 0.85 each on average. These counts move charge from anions to cations, so they compare only between sites with like neighbours, and to about 0.03 electron. In our tests an imbalance of under 0.2 electron followed the gradient poorly. In a few test crystals an s electron was worth about +3.6 mm/s of shift, and a p electron −0.4."]}, "run_times": {"this_property": ["r²SCAN single point with electric field gradients, 2 runs (14 atoms): 18 s (432 k-points) and 25 s (864 k-points) on 16 vCPUs (AMD EPYC).", "r²SCAN single point (14 atoms, 432 k-points): 23 s on 16 vCPUs (AMD EPYC).", "Together these used 18 vCPU-minutes."]}}